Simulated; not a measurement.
{"formula": "MnGeN2", "space_group": "Pna2_1", "property": "band gap and magnetic moments under pressure", "method": {"name": "r²SCAN, from cells of slightly less and more volume with the shape and atoms relaxed, at 0 K", "program": "dft", "known_error": "In our tests of r²SCAN on nine mostly stiff crystals without moments, the gap's dE/d ln V was on average 1.0 eV from the measured one and its dE/dP 7 meV per GPa, though a soft crystal's error per GPa can be many times that, and those tests say nothing of a magnet's slopes."}, "notes": ["The remaining notes are on the crystal's structure and ground state.", "A real form can lie above another if it is made at high pressure or temperature. DFT can also misrank two forms, as r²SCAN puts rutile above anatase, and hcp Co above bcc.", "r²SCAN can choose the wrong magnetic order, or give one to a crystal that really has none."], "caution": "The crystal's structure or ground state is in some doubt; see the notes after the results.", "values": {"gap_slope_with_pressure_meV_per_GPa": 18.5, "gap_slope_with_log_volume_eV": -3.08, "least_direct_gap_slope_with_log_volume_eV": -3.16, "log_moment_slope_with_log_volume": 0.28, "hydrostatic_bulk_modulus_GPa": 167}, "structure": {"cell": {"a": 5.451, "b": 6.61, "c": 5.256}, "sites": [["Mn", "4a", 0.0781, 0.125, 0], ["Ge", "4a", 0.0722, 0.625, 0.0008], ["N", "4a", 0.0625, 0.6048, 0.355], ["N", "4a", 0.1018, 0.1459, 0.3978]], "relaxed_in": "r²SCAN", "starting_structure": "a calculated one from the Materials Project"}, "ground_state": {"method": "r²SCAN", "program": "dft", "energy_above_hull_meV_per_atom": 7, "band_gap_eV": 1.63, "magnetic_order": "antiferromagnetic"}, "notes_on_the_results": {"notes": ["With 2% less and more volume (steps of 0.02 in ln V), and the shape and atoms relaxed, in the same magnetic order, the pressure changes by +3.47 and −3.20 GPa, which is a bulk modulus of 167 GPa. Each 1% of volume changes a by 0.38%, b by 0.33% and c by 0.29%.", "The r²SCAN gap changes by +61 meV when squeezed and by −63 meV when stretched, so dE/d ln V is −3.08 eV and dE/dP is 18.5 meV per GPa.", "The least direct gap changes by +63 meV when squeezed and by −64 meV when stretched, so its dE/d ln V is −3.16 eV and its dE/dP is 18.9 meV per GPa.", "The integral of the spin density's size, which is 1.15 μB per atom, changes by −0.58% when squeezed and by +0.55% when stretched, so d ln m/d ln V is 0.28.", "The remaining notes are on the crystal's structure and ground state.", "The crystal lies 7 meV per atom above another structure of this formula, one from our own calculations in space group I-42d.", "Without a U, the gap in r²SCAN of a compound with moments on an open d shell can be several times too narrow."]}, "run_times": {"this_property": ["r²SCAN relaxation in a fixed cell, 6 runs (16 atoms, 200 k-points, spin-polarised): from 34 s (2 steps) to 74 s (4 steps) on 16 vCPUs (AMD EPYC), summing to 5.6 min.", "r²SCAN single point with band energies, 3 runs (16 atoms, 200 k-points, bands at 54 k-points, spin-polarised): 24 to 36 s each on 16 vCPUs (AMD EPYC), summing to 88 s.", "Together these used 1.9 vCPU-hours."]}}